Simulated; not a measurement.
{"material": "amorphous ZrO₂", "defect": "As in place of O", "method": "These results are calculated by density functional theory, in the hybrid HSE06 unless a key names another functional. The film is modelled by 6 periodic cells, with no surface, which were chosen from 12 for a low energy and a wide gap. First the learned potential PET-MAD-S 1.6 quenched them from the melt at about 70 K/ps, with springs to keep hot anions from pairing. r²SCAN then aged each by keeping whichever of over 100 local disturbances lowered it, and r²SCAN+rVV10 relaxed it to zero stress. Plain r²SCAN then relaxed its atoms once more. Each site is a random O atom of a cell. The film only relaxes about the defect, and isn't melted or annealed with it, so an impurity that was there during growth may be bonded otherwise. Our plane-wave PAW DFT code relaxed each charge at fixed volume and spin, first in r²SCAN (500 eV) from distorted starts and from the neighbouring charges' structures, and then in HSE06 (450 eV) from the best of those, at Γ. Spin–orbit coupling and zero-point motion are left out. Charged cells have Kumagai and Oba's correction, and vertical levels that of Gake et al., both in our own code, with the film's dielectric constants from perturbation theory in r²SCAN, at Γ in one to three of its cells.", "known_error": "In our tests, mostly on vacancies, H and main-group guests in oxides and nitrides, a site's thermodynamic level in HSE06 moved by 0.05 eV in VASP at the same structures (root mean square), by 0.2 in a cell four times as large, and by 0.2 with 60% more starts, which moved a mean of six sites by 0.1. Most hardly moved, and a few by 1 eV or more. Those starts moved HSE06's vertical levels by 0.4 eV, and formation energies in both HSE06 and r²SCAN by 0.2, apart from two sites in Si₃N₄. Where we compared them, HSE06's gaps of such cells lay from about 1.5 eV under measured ones (SiO₂ and AlN) to about 1 over (Nb₂O₅), so whether a level near an edge is in a real film's gap isn't settled.", "check_against_measurements": "In HSE06, eleven vertical levels in amorphous oxides were 0.9 eV from measured absorption, photoemission and detrapping energies (root mean square), which misses our bar of 0.6, though an absorption also has the attraction that these leave out. The error in a change was 1.2 eV, against 2.1 for predicting none. HSE06's thermodynamic levels in two silicate glasses failed against redox potentials in melts: under 80% of pairs were in order, and changes were worse than predicting none. A melt compensates each charge and these cells don't, and the errors follow the defect's charge, by about 1 eV for each unit.", "definitions": "A level is the Fermi level at which two relaxed charges are equal in energy, whatever barrier lies between them. A vertical level keeps the atoms of its first charge, and has no attraction between electron and hole. Each method's edges are its own highest filled and lowest empty levels of the same cell with nothing added. They can be tail states, and they and the film's own traps can lie on the miscoordinated atoms that a fast quench leaves. U is the level at which a charge gains an electron less that at which it loses one. It is given only at sites where every carrier is on or beside the defect, so its mean needn't be the difference of the mean levels. A carrier counts as spread if under about half of it lies in a sphere of 15 atoms' volume. So small a cell can't hold a shallow, hydrogen-like state. A state with no unpaired electron is spin-restricted. Each method has its own state of each charge, which is the lowest that it found, except that one with a spread carrier has to be 0.7 eV lower to count, and one with a carrier trapped elsewhere 0.5 eV. Charges that weren't tried can be lower, as the film itself can trap further carriers. A bond is any contact within 0.45 Å of the covalent radii's sum that no third atom bridges at over 80°. Formation energies have the Fermi level at the method's own valence edge, and exchange atoms with black As and O₂ molecules. They leave out what the glass itself gained, where undoing the defect shows a gain. An atom's spin or share is that in its Voronoi cell.", "charges_tried": ["+1", "0", "−1"], "site": "3 of 6", "place_angstrom": [4.55, 7.03, 3.26], "bonds_of_the_O_that_was_there_in_r2scan": "Zr at 2.05, Zr at 2.07, Zr at 2.10 Å", "the_host_cells_atoms_by_number_of_bonds_in_r2scan": {"O": {"2": 2, "3": 44, "4": 26}, "Zr": {"5": 1, "6": 14, "7": 17, "8": 4}}, "structure_before_relaxing_made_from_the_r2scan_host": {"lattice_angstrom": [[10.934, -0.122, 0.162], [-0.114, 11.28, 0.072], [0.161, 0.07, 10.862]], "positions_angstrom": {"O1": [3.13, 9.31, 3.2], "O2": [2.6, 5.38, 9.8], "O3": [5.47, 4.79, 5.38], "O4": [10.8, 6.61, 10.31], "O5": [2.62, 10.76, 8.12], "O6": [4.6, 0.75, 9.43], "O7": [3.43, 4.46, 2.07], "O8": [6.38, 7.21, 7.99], "O9": [10.29, 1.44, 11.53], "O10": [7.09, 6.42, 3.68], "O11": [6.81, 1.28, 4.74], "O12": [9.45, -0.11, 6.65], "O13": [0.7, 9.49, 3.93], "O14": [7.52, 9.7, 7.96], "O15": [8.4, 7.69, 9.93], "O16": [2.09, 2.19, 8.44], "O17": [2.09, 0.56, 2.9], "O18": [9.95, 2.79, 7.47], "O19": [8.09, 10.7, 4.19], "O20": [4.83, 9.09, 8.9], "O21": [7.8, 10.85, 10.19], "O22": [1.36, 7.56, 6.01], "O23": [4.35, 2.72, 0.36], "O24": [3.5, 4.63, 7.32], "O25": [9.49, 7.07, 3.08], "O26": [10.01, 9.75, 10.71], "O27": [7.24, 2.45, 10.12], "O28": [2.85, 8.97, 0.73], "O29": [9.56, 6.37, 6.43], "O30": [8.59, 5.69, 1.14], "O31": [11.3, 3.45, 9.98], "O32": [6.01, 9.33, 2.89], "O33": [0.92, 5.54, 1.14], "O34": [10.4, 11.09, 2.65], "O35": [4.42, 11.37, 4.52], "O36": [10.81, 5.21, 4.39], "O37": [1.76, 3.09, 3.58], "O38": [4.76, 0.81, 1.92], "O39": [8.69, 3.93, 5.16], "O40": [4.44, 7.04, 6.27], "O41": [0.84, 10.7, 6.16], "O42": [-0.87, 3.77, 2.12], "O43": [10.79, 1.36, 4.8], "O44": [3.03, 5.32, 4.55], "O45": [4.48, 3.01, 3.83], "O46": [6.97, 3.86, 3.37], "O47": [7.43, 1.69, 7.17], "O48": [7.08, 4.29, 7.31], "O49": [3.61, 6.7, 0.73], "O50": [1.58, 7.08, 3.39], "O51": [0.49, 8.33, 1.2], "O52": [8.52, -2.15, 1.88], "O53": [2.6, 1.38, 5.91], "O54": [9.32, 8.7, 5.12], "O55": [7.27, 0.68, 1.59], "O56": [3.28, 9.25, 5.98], "O57": [-0.09, 0.63, 8.6], "O58": [2.0, -0.06, 10.96], "O59": [5.85, 5.12, 1.22], "O60": [8.75, 4.98, 9.45], "O61": [4.89, 2.57, 6.55], "O62": [2.16, 8.43, 9.18], "O63": [5.61, 5.13, 9.49], "O64": [1.75, 2.48, 11.95], "O65": [5.15, 10.12, 0.27], "O66": [11.18, 5.35, 8.0], "O67": [6.61, 9.12, 5.47], "O68": [5.36, 10.92, 7.0], "O69": [6.27, 7.72, 11.27], "O70": [10.48, 8.63, 8.12], "O71": [1.26, 3.57, 6.27], "Zr72": [6.75, 3.14, 5.47], "Zr73": [9.7, 6.71, 8.46], "Zr74": [10.09, 10.6, 4.74], "Zr75": [8.11, 3.04, 8.47], "Zr76": [9.52, 7.8, 0.93], "Zr77": [0.22, 1.96, 2.57], "Zr78": [1.01, 1.56, 10.16], "Zr79": [1.61, 5.07, 3.0], "Zr80": [6.15, 0.06, 3.25], "Zr81": [8.96, -0.27, 1.03], "Zr82": [0.53, 1.47, 6.7], "Zr83": [10.26, 4.59, 0.39], "Zr84": [1.49, 9.95, 1.99], "Zr85": [1.77, 4.26, 8.33], "Zr86": [3.31, 3.48, 5.48], "Zr87": [4.24, 4.82, 10.97], "Zr88": [5.41, 5.53, 7.36], "Zr89": [6.99, 5.89, -0.26], "Zr90": [7.69, 8.39, 3.82], "Zr91": [8.64, 5.02, 3.35], "Zr92": [4.13, 0.97, 7.46], "Zr93": [3.44, 10.21, 9.93], "Zr94": [5.26, 5.06, 3.3], "Zr95": [5.36, 8.72, 6.94], "Zr96": [4.59, 8.38, 1.72], "Zr97": [3.38, 2.28, 2.22], "Zr98": [1.96, 7.23, 10.82], "Zr99": [10.34, 4.45, 6.24], "Zr100": [7.32, 11.15, 6.26], "Zr101": [2.62, 10.86, 4.73], "Zr102": [10.79, 7.36, 4.73], "Zr103": [9.37, 10.25, 8.75], "Zr104": [3.12, 7.51, 4.69], "Zr105": [1.57, 9.12, 7.35], "Zr106": [6.62, 9.15, 9.83], "Zr107": [5.93, 1.19, 10.98], "As108": [4.55, 7.03, 3.26]}}, "gap_in_hse06_ev": 5.15, "gap_in_r2scan_ev": 3.99, "levels": [{"charges": "+1/0", "above_valence_edge_in_hse06_ev": 3.69, "below_conduction_edge_in_hse06_ev": 1.45, "above_valence_edge_in_r2scan_ev": 2.93}, {"charges": "0/−1", "above_valence_edge_in_hse06_ev": 2.85, "below_conduction_edge_in_hse06_ev": 2.29, "above_valence_edge_in_r2scan_ev": 2.01}, {"charges": "+1/−1", "above_valence_edge_in_hse06_ev": 3.27, "below_conduction_edge_in_hse06_ev": 1.87, "above_valence_edge_in_r2scan_ev": 2.47}], "vertical_levels": [{"from_charge": "0", "to_charge": "+1", "above_valence_edge_in_hse06_ev": 1.54, "below_conduction_edge_in_hse06_ev": 3.6}, {"from_charge": "0", "to_charge": "−1", "above_valence_edge_in_hse06_ev": 3.83, "below_conduction_edge_in_hse06_ev": 1.31}, {"from_charge": "−1", "to_charge": "0", "above_valence_edge_in_hse06_ev": 1.91, "below_conduction_edge_in_hse06_ev": 3.23}], "u_by_charge_in_hse06_ev": {"0": -0.84}, "states_in_hse06": [{"charge": "+1", "unpaired_electrons": 0, "carriers": "on or beside the defect", "lowest_of_the_charges_tried_at_fermi_levels": "below 3.27 eV", "formation_energy_in_r2scan_ev": 4.43, "correction_included_in_hse06_ev": 0.23, "bonds_of_the_added_As": "O at 1.88, Zr at 2.61, Zr at 2.63, Zr at 2.73, Zr at 3.14 Å", "new_bonds_between_anions": ["O10–As108 at 1.88 Å"], "unpaired_electrons_tried_in_either_method": [0, 2], "starts": {"HSE06": 1, "r²SCAN": 19}, "largest_force_ev_per_angstrom": 0.015, "relaxed_positions_of_atoms_that_moved_over_0.15_angstrom": {"O1": [3.13, 9.6, 2.73], "O3": [5.64, 4.86, 5.5], "O5": [2.95, 10.59, 7.75], "O8": [7.27, 6.79, 8.3], "O9": [9.98, 0.94, 10.38], "O10": [6.48, 6.84, 3.78], "O12": [9.62, 0.01, 6.59], "O13": [0.67, 9.59, 3.61], "O14": [7.81, 9.83, 8.0], "O15": [8.46, 7.7, 10.16], "O18": [10.07, 2.63, 7.56], "O20": [5.0, 9.08, 8.59], "O21": [7.77, 10.65, 10.31], "O22": [1.06, 7.42, 6.4], "O24": [3.17, 5.0, 7.04], "O25": [9.16, 6.9, 3.45], "O26": [10.11, 9.66, 10.81], "O27": [7.11, 2.28, 10.04], "O28": [2.82, 8.92, 0.42], "O32": [6.16, 9.48, 2.7], "O34": [10.31, 11.43, 2.45], "O35": [4.49, 10.74, 4.76], "O39": [8.78, 3.7, 5.07], "O40": [4.68, 7.2, 6.83], "O41": [0.88, 10.67, 5.84], "O42": [-1.02, 3.65, 1.96], "O44": [3.18, 5.13, 4.5], "O46": [7.01, 4.02, 3.45], "O48": [7.38, 4.24, 7.34], "O49": [3.49, 6.67, 0.86], "O50": [1.71, 7.04, 3.93], "O51": [0.59, 8.18, 1.25], "O52": [8.77, -2.13, 2.04], "O56": [2.89, 8.93, 5.85], "O57": [0.55, 0.1, 8.29], "O58": [2.09, -0.07, 10.74], "O60": [8.77, 4.82, 9.66], "O61": [4.82, 2.76, 6.69], "O62": [2.14, 8.45, 9.03], "O64": [1.61, 2.32, 11.88], "O65": [5.11, 10.11, 0.09], "O66": [10.95, 5.2, 8.04], "O67": [6.67, 9.2, 5.62], "O68": [5.53, 11.16, 7.09], "O69": [6.11, 7.7, 11.04], "O70": [10.32, 8.64, 8.21], "Zr73": [9.5, 6.75, 8.41], "Zr74": [10.13, 10.65, 4.58], "Zr75": [8.24, 2.92, 8.58], "Zr77": [0.27, 2.12, 2.68], "Zr78": [1.02, 1.49, 10.0], "Zr79": [1.72, 5.27, 3.0], "Zr82": [0.57, 1.38, 6.58], "Zr84": [1.49, 10.0, 1.7], "Zr88": [5.82, 5.65, 7.47], "Zr90": [7.69, 8.53, 3.91], "Zr91": [8.8, 4.85, 3.28], "Zr93": [3.53, 10.11, 9.68], "Zr95": [4.86, 9.29, 6.44], "Zr96": [4.58, 8.52, 1.47], "Zr100": [7.49, 11.15, 6.32], "Zr101": [2.55, 10.63, 4.5], "Zr102": [10.72, 7.28, 4.85], "Zr103": [9.52, 10.42, 8.96], "Zr104": [2.95, 6.74, 5.78], "Zr105": [1.32, 9.26, 7.37], "Zr106": [6.7, 9.08, 9.61], "As108": [4.73, 7.5, 3.86]}}, {"charge": "0", "unpaired_electrons": 1, "carriers": "on or beside the defect", "formation_energy_in_r2scan_ev": 7.36, "bonds_of_the_added_As": "Zr at 2.70, Zr at 2.71, Zr at 2.81, Zr at 2.84, Zr at 3.10 Å", "atoms_with_most_spin": [{"atom": "As108", "spin": 0.53}, {"atom": "O32", "spin": 0.12, "from_the_added_atom_angstrom": 2.6, "bonds": "Zr at 2.07, Zr at 2.13, Zr at 2.21 Å"}], "unpaired_electrons_tried_in_either_method": [1], "starts": {"HSE06": 1, "r²SCAN": 17}, "largest_force_ev_per_angstrom": 0.031, "relaxed_positions_of_atoms_that_moved_over_0.15_angstrom": {"O1": [3.12, 9.6, 2.68], "O2": [2.75, 5.35, 9.62], "O3": [5.69, 5.01, 5.52], "O5": [2.94, 10.61, 7.72], "O8": [7.28, 7.04, 8.35], "O9": [10.02, 0.83, 10.51], "O10": [8.31, 6.65, 4.19], "O12": [9.53, 0.17, 6.31], "O13": [0.68, 9.7, 3.51], "O14": [7.93, 10.15, 8.25], "O15": [8.58, 7.69, 10.27], "O17": [2.09, 0.72, 2.9], "O18": [9.93, 2.59, 7.65], "O19": [8.14, 10.7, 3.72], "O20": [5.09, 9.14, 8.55], "O21": [7.89, 10.37, 10.66], "O22": [0.98, 7.51, 6.36], "O24": [2.93, 5.06, 6.85], "O25": [10.39, 6.46, 2.8], "O26": [10.32, 9.64, 11.25], "O27": [7.14, 2.25, 10.11], "O28": [2.91, 8.92, 0.34], "O32": [6.02, 9.48, 2.75], "O33": [1.14, 5.35, 0.97], "O34": [10.32, 11.46, 2.45], "O35": [4.44, 10.79, 4.75], "O36": [10.82, 5.0, 4.61], "O37": [1.75, 3.29, 3.51], "O39": [8.71, 3.66, 5.09], "O40": [4.63, 7.25, 6.85], "O41": [0.83, 10.66, 5.81], "O44": [3.17, 5.23, 4.34], "O46": [6.94, 4.06, 3.44], "O47": [7.32, 1.91, 7.26], "O48": [7.45, 4.38, 7.33], "O50": [1.62, 7.07, 3.98], "O51": [0.85, 8.07, 1.2], "O52": [8.65, -2.54, 2.13], "O54": [9.41, 8.83, 5.07], "O56": [2.89, 8.97, 5.8], "O57": [0.45, 0.1, 8.28], "O58": [2.11, -0.08, 10.68], "O60": [8.77, 4.88, 9.67], "O61": [4.67, 2.86, 6.61], "O62": [2.21, 8.45, 8.95], "O64": [1.64, 2.33, 11.84], "O65": [5.15, 10.12, 0.08], "O66": [10.98, 5.22, 8.11], "O67": [6.73, 9.55, 5.69], "O68": [5.41, 11.26, 7.11], "O69": [6.15, 7.71, 11.09], "O70": [10.38, 8.66, 8.39], "O71": [1.06, 3.45, 6.28], "Zr72": [6.75, 3.23, 5.58], "Zr73": [9.58, 6.77, 8.53], "Zr74": [10.09, 10.68, 4.51], "Zr75": [8.19, 3.02, 8.67], "Zr76": [9.78, 7.62, 1.11], "Zr77": [0.3, 2.12, 2.67], "Zr78": [1.0, 1.49, 10.03], "Zr79": [1.48, 5.36, 2.95], "Zr80": [6.09, 0.14, 3.37], "Zr81": [8.73, -0.53, 1.48], "Zr82": [0.46, 1.36, 6.55], "Zr84": [1.46, 9.96, 1.58], "Zr86": [3.06, 3.44, 5.4], "Zr88": [5.93, 5.83, 7.47], "Zr90": [7.56, 8.55, 4.03], "Zr91": [8.81, 4.92, 3.37], "Zr92": [4.0, 1.19, 7.46], "Zr93": [3.59, 10.14, 9.62], "Zr94": [5.12, 4.87, 3.25], "Zr95": [4.82, 9.39, 6.44], "Zr96": [4.57, 8.55, 1.49], "Zr98": [2.07, 7.18, 10.61], "Zr99": [10.12, 4.32, 6.38], "Zr100": [7.44, 11.32, 6.59], "Zr101": [2.48, 10.64, 4.43], "Zr102": [10.55, 7.18, 4.85], "Zr103": [9.64, 10.35, 9.43], "Zr104": [2.87, 6.83, 5.67], "Zr105": [1.28, 9.3, 7.35], "Zr106": [6.77, 9.02, 9.65], "As108": [5.1, 7.46, 4.03]}}, {"charge": "−1", "unpaired_electrons": 0, "lowest_of_the_charges_tried_at_fermi_levels": "above 3.27 eV", "formation_energy_in_r2scan_ev": 9.37, "correction_included_in_hse06_ev": -0.13, "bonds_of_the_added_As": "Zr at 2.62, Zr at 2.64, Zr at 2.69, Zr at 2.80, Zr at 3.25 Å", "unpaired_electrons_tried_in_either_method": [0], "starts": {"HSE06": 1, "r²SCAN": 13}, "largest_force_ev_per_angstrom": 0.036, "relaxed_positions_of_atoms_that_moved_over_0.15_angstrom": {"O1": [3.13, 9.66, 2.7], "O2": [2.74, 5.36, 9.62], "O3": [5.71, 4.94, 5.65], "O5": [2.98, 10.55, 7.69], "O6": [4.43, 0.81, 9.41], "O8": [7.32, 7.01, 8.4], "O9": [9.95, 1.02, 10.19], "O10": [8.29, 6.64, 4.24], "O11": [6.76, 1.31, 4.9], "O12": [9.54, 0.15, 6.37], "O13": [0.64, 9.71, 3.49], "O14": [7.92, 10.14, 8.28], "O15": [8.57, 7.73, 10.31], "O17": [2.01, 0.69, 2.88], "O18": [9.99, 2.58, 7.64], "O19": [8.04, 10.69, 3.96], "O20": [5.07, 9.11, 8.61], "O21": [7.83, 10.46, 10.7], "O22": [0.99, 7.5, 6.37], "O24": [2.96, 5.04, 6.86], "O25": [10.37, 6.48, 2.81], "O26": [10.2, 9.75, 11.32], "O27": [7.08, 2.27, 10.12], "O28": [2.94, 8.93, 0.39], "O29": [9.48, 6.31, 6.55], "O30": [8.57, 5.69, 1.29], "O32": [6.21, 9.66, 2.61], "O33": [1.14, 5.39, 0.99], "O34": [10.07, 11.5, 2.5], "O35": [4.44, 10.79, 4.78], "O36": [10.79, 5.01, 4.62], "O37": [1.7, 3.27, 3.49], "O38": [4.62, 0.85, 2.03], "O39": [8.73, 3.64, 5.1], "O40": [4.62, 7.24, 6.89], "O41": [0.81, 10.63, 5.82], "O44": [3.13, 5.17, 4.36], "O46": [6.92, 4.08, 3.49], "O47": [7.39, 1.85, 7.3], "O48": [7.53, 4.33, 7.41], "O50": [1.61, 7.05, 3.98], "O51": [0.81, 8.14, 1.16], "O52": [8.69, -2.59, 2.28], "O55": [7.12, 0.85, 1.72], "O56": [2.88, 8.95, 5.78], "O57": [0.51, 0.02, 8.27], "O58": [2.07, -0.09, 10.67], "O60": [8.78, 4.84, 9.74], "O61": [4.65, 2.81, 6.62], "O62": [2.19, 8.46, 8.99], "O64": [1.55, 2.29, 11.84], "O65": [5.13, 10.17, 0.07], "O66": [10.98, 5.22, 8.12], "O67": [6.7, 9.39, 5.83], "O68": [5.44, 11.24, 7.14], "O69": [6.17, 7.74, 11.14], "O70": [10.36, 8.66, 8.42], "O71": [1.07, 3.45, 6.26], "Zr72": [6.79, 3.22, 5.67], "Zr73": [9.57, 6.79, 8.55], "Zr74": [10.06, 10.66, 4.55], "Zr75": [8.26, 2.93, 8.73], "Zr76": [9.76, 7.66, 1.13], "Zr77": [0.22, 2.09, 2.67], "Zr78": [0.98, 1.51, 9.97], "Zr79": [1.44, 5.34, 2.97], "Zr80": [6.01, 0.23, 3.4], "Zr81": [8.49, -0.64, 1.62], "Zr82": [0.47, 1.35, 6.56], "Zr84": [1.49, 9.99, 1.6], "Zr86": [3.05, 3.4, 5.4], "Zr88": [5.94, 5.82, 7.49], "Zr90": [7.46, 8.52, 4.11], "Zr91": [8.79, 4.94, 3.39], "Zr92": [4.01, 1.15, 7.46], "Zr93": [3.58, 10.13, 9.66], "Zr94": [5.1, 4.87, 3.26], "Zr95": [4.78, 9.36, 6.5], "Zr96": [4.61, 8.56, 1.57], "Zr97": [3.22, 2.33, 2.13], "Zr98": [2.07, 7.19, 10.63], "Zr99": [10.11, 4.32, 6.4], "Zr100": [7.44, 11.27, 6.54], "Zr101": [2.46, 10.65, 4.46], "Zr102": [10.54, 7.18, 4.88], "Zr103": [9.61, 10.4, 9.46], "Zr104": [2.91, 6.8, 5.64], "Zr105": [1.26, 9.28, 7.37], "Zr106": [6.76, 9.06, 9.68], "Zr107": [5.76, 1.14, 11.04], "As108": [5.02, 7.4, 3.91]}}]}